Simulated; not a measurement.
{"material": "amorphous Sb₄₈Ge₁₆Te₃₆", "family": "selector and phase-change alloys", "design": {"base": "Sb", "second": "Te", "second_percent": 36, "third": "Ge", "third_percent": 16, "fourth": null, "fourth_percent": 0}, "nominal_atomic_percent": {"Ge": 16.0, "Sb": 48.0, "Te": 36.0}, "method": "One cell of this glass, which learned potentials quenched from the melt and DFT then relaxed. One cell's values scatter about the glass's. The melts were cooled under a load, which was chosen to bring six trial glasses near their measured densities. So fast a quench leaves more disorder than a real glass has, and the composition may really crystallise or unmix. VASP then calculated the cells in r²SCAN+rVV10 at one k-point, without spin. A cell counts as relaxed if no force is over 0.15 eV/Å. A learned potential proposes how the ions follow a strain or a field, and directions in which it slides are pinned. That can leave one cell's modulus a fifth too high. The moduli are Voigt's averages, an upper bound. Neighbours are counted within 0.4 Å of the sum of their covalent radii but not across four-membered rings, and their means are over the atoms. The mean bond length averages each kind of bond's median. The formation energy is from the elements' crystals and molecules, whose runs had their own cutoff and k-meshes, with no correction. The electrons' responses are plain r²SCAN's. The spectrum is of independent electrons on a finer mesh, with the empty bands raised by HSE06's shift. Tauc's line is fitted where α is 100,000 to 400,000 per cm. The index is at 1550 nm, from that spectrum alone. The index leaves out the defects' absorption, below the Tauc gap or under 0.25 eV in r²SCAN. A nearly gapless cell's index can be a fifth from the others'.", "check_against_measurements": {"summary": "Against measurements on chalcogenide films and glasses, this method's mean error, and its root-mean-square error in a change, were: density 3% low and 4% (32 cases, and 1 with no value); Young's modulus 14% low and 20% (32 cases); index 7% high and 11% (18 cases); dielectric constant κ 4% high and 24% (8 cases, and 2 with no value); Tauc gap 22% low and 29% (27 cases). Over amorphous materials of all sorts, they were 1% high and 2% for 50 bond lengths, and 1% high and 13% for 53 coordination numbers. Between like materials the Tauc gap did no better than predicting no change. There were too few cases to judge dielectric constant κ. No formation energy or thermal conductivity was compared.", "properties": {"density": {"bar": "met", "least_change_taken_as_resolved": "10%"}, "Young's modulus": {"bar": "missed, with an error in a change of 20%, against a bar of 13% and 44% for predicting no change", "least_change_taken_as_resolved": "22%"}, "refractive index": {"bar": "missed, with an error in a change of 11%, against a bar of 3.5% and 22% for predicting no change", "least_change_taken_as_resolved": "13%"}, "mean bond length": {"bar": "missed, with an error in a change of 2.7% among films, against a bar of 2% and 22% for predicting no change", "least_change_taken_as_resolved": "4%"}, "mean coordination number": {"bar": "missed, with an error in a change of 13% (15% among films), against a bar of 10% and 69% for predicting no change", "least_change_taken_as_resolved": "17%"}}, "failed": {"Tauc gap, between like materials": "an error in a change of 29%, against a bar of 9% and 24% for predicting no change"}}, "atoms_in_the_cell": {"Ge": 16, "Sb": 48, "Te": 36}, "density_g_per_cm3": 5.811, "youngs_modulus_gpa": 21.239, "mean_coordination": 2.9, "mean_bond_length_angstrom": 2.816, "formation_energy_ev_per_atom": 0.07, "bulk_modulus_gpa": 17.569, "shear_modulus_gpa": 8.178, "failures": [], "structure_from_the_learned_potential": {"cubic_cell_side_angstrom": 14.712, "positions_angstrom": {"Ge": [[4.557, 5.053, 4.932], [5.005, 0.198, 11.206], [0.648, 8.946, 12.697], [12.242, 0.657, 11.657], [1.056, 14.604, 4.749], [7.522, 2.813, 3.351], [9.883, 14.397, 0.148], [5.283, 10.013, 10.785], [8.845, 13.473, 11.281], [12.344, 0.394, 2.845], [11.142, 9.245, 8.383], [11.307, 13.763, 7.988], [2.538, 12.633, 4.631], [13.346, 14.449, 4.956], [0.531, 3.822, 14.372], [13.226, 5.583, 8.048]], "Sb": [[4.966, 8.734, 4.399], [13.735, 9.61, 9.054], [9.588, 2.292, 0.548], [9.53, 8.184, 6.481], [11.298, 6.351, 5.003], [6.536, 5.03, 0.162], [7.506, 1.216, 7.739], [6.233, 11.822, 4.212], [6.72, 6.558, 5.404], [12.537, 11.269, 11.173], [7.114, 14.519, 3.3], [6.154, 11.649, 14.446], [14.319, 1.88, 8.487], [8.084, 11.892, 6.545], [10.9, 2.525, 3.444], [11.44, 9.78, 14.473], [10.338, 7.766, 10.469], [5.544, 1.009, 5.654], [3.723, 11.915, 2.37], [12.505, 12.233, 6.098], [9.147, 7.997, 14.091], [1.719, 8.396, 10.296], [13.098, 4.036, 2.339], [3.356, 6.338, 14.005], [14.137, 11.408, 0.883], [4.005, 3.724, 11.718], [5.968, 6.659, 8.225], [14.153, 7.279, 1.896], [11.001, 4.309, 7.115], [1.716, 1.946, 3.223], [3.618, 3.166, 6.608], [6.709, 2.069, 14.698], [0.143, 3.907, 4.661], [2.68, 11.074, 9.726], [8.336, 8.308, 2.187], [13.29, 7.572, 13.789], [10.442, 3.906, 12.963], [3.844, 9.965, 7.274], [6.569, 2.348, 11.847], [14.28, 1.421, 1.305], [1.484, 0.46, 12.524], [2.875, 1.532, 10.226], [7.562, 13.998, 13.656], [12.913, 2.222, 5.942], [2.651, 6.878, 4.575], [8.548, 5.244, 2.183], [0.22, 11.901, 7.766], [1.298, 9.506, 2.004]], "Te": [[8.978, 5.895, 8.808], [11.761, 9.095, 2.494], [5.348, 3.696, 8.783], [8.027, 11.253, 1.847], [12.78, 6.381, 10.556], [5.525, 8.082, 1.707], [1.653, 0.32, 7.289], [2.759, 9.147, 14.277], [6.632, 13.479, 9.653], [13.836, 2.665, 11.961], [13.683, 7.389, 6.162], [9.3, 14.441, 5.998], [7.967, 5.191, 12.358], [4.454, 13.026, 6.456], [0.873, 4.427, 8.42], [7.536, 10.192, 12.407], [2.869, 2.359, 14.165], [0.288, 11.549, 12.823], [10.07, 11.563, 9.129], [6.582, 9.563, 8.452], [12.105, 13.777, 13.68], [1.274, 10.478, 5.456], [9.85, 1.372, 10.868], [1.227, 13.47, 1.418], [10.725, 13.174, 2.295], [13.619, 13.719, 10.05], [7.883, 3.545, 5.895], [5.002, 3.719, 2.754], [4.463, 7.491, 11.222], [1.156, 5.621, 12.378], [3.013, 7.147, 7.452], [3.733, 13.194, 12.686], [10.823, 5.799, 0.474], [1.89, 5.507, 1.668], [9.917, 10.557, 4.872], [4.719, 14.503, 1.771]]}}, "structure_relaxed_by_dft": {"cubic_cell_side_angstrom": 14.91, "positions_angstrom": {"Ge": [[4.7, 5.101, 5.105], [5.232, 0.119, 11.482], [0.642, 8.938, 12.899], [12.465, 0.669, 11.702], [0.969, 14.789, 4.864], [6.771, 2.203, 4.05], [10.162, 14.384, 14.908], [5.175, 10.429, 11.09], [9.02, 13.651, 11.295], [12.537, 0.428, 2.783], [11.361, 9.452, 8.389], [11.346, 13.975, 7.968], [2.463, 12.76, 4.754], [13.431, 14.737, 4.99], [0.724, 3.797, 14.541], [13.255, 5.804, 8.323]], "Sb": [[5.14, 8.918, 4.586], [13.985, 9.829, 9.117], [9.896, 2.129, 0.352], [9.586, 8.281, 6.666], [11.318, 6.445, 5.156], [6.648, 4.999, 0.139], [7.635, 1.491, 7.695], [6.25, 12.258, 4.283], [6.824, 6.729, 5.636], [12.754, 11.527, 11.219], [7.405, 14.638, 2.906], [6.377, 11.766, 14.565], [14.32, 1.958, 8.509], [8.123, 12.055, 6.597], [10.893, 2.522, 3.105], [11.706, 9.815, 14.718], [10.473, 8.073, 10.574], [5.313, 1.111, 5.978], [3.714, 12.231, 2.42], [12.464, 12.486, 5.985], [9.325, 8.153, 14.248], [1.832, 8.366, 10.499], [13.259, 3.987, 2.264], [3.361, 6.357, 14.285], [14.38, 11.584, 0.885], [4.333, 3.74, 11.728], [5.959, 6.934, 8.435], [14.298, 7.449, 2.051], [11.04, 4.511, 7.341], [1.678, 1.883, 3.28], [3.836, 3.323, 7.009], [6.967, 2.108, 0.096], [0.058, 3.879, 4.656], [2.559, 11.096, 9.885], [8.461, 8.259, 2.17], [13.528, 7.554, 14.13], [10.695, 3.961, 13.101], [3.786, 10.18, 7.436], [6.835, 2.277, 12.13], [14.537, 1.472, 1.275], [1.724, 0.511, 12.606], [3.244, 1.5, 10.308], [7.778, 14.134, 13.726], [12.955, 2.313, 5.982], [2.884, 7.064, 4.806], [8.629, 5.317, 2.176], [14.831, 12.082, 7.564], [1.307, 9.61, 2.03]], "Te": [[9.188, 5.984, 9.155], [12.123, 9.472, 2.58], [5.784, 3.89, 8.993], [8.024, 11.478, 1.948], [12.853, 6.632, 10.854], [5.637, 8.11, 1.87], [1.563, 0.49, 7.378], [2.755, 9.187, 14.507], [6.774, 13.734, 9.751], [13.806, 2.816, 12.102], [13.735, 7.441, 6.265], [9.308, 14.606, 6.026], [8.103, 5.174, 12.561], [4.283, 12.925, 6.714], [0.619, 4.514, 8.55], [7.773, 10.223, 12.661], [3.088, 2.379, 14.283], [0.284, 11.561, 12.954], [10.224, 11.76, 9.191], [6.45, 9.906, 8.66], [12.447, 13.978, 13.744], [1.144, 10.547, 5.423], [10.065, 1.369, 10.961], [1.419, 13.63, 1.262], [11.021, 13.285, 2.223], [13.896, 13.912, 10.119], [8.319, 3.578, 5.751], [5.089, 3.827, 2.841], [4.535, 7.79, 11.52], [1.3, 5.582, 12.493], [3.089, 7.016, 7.648], [3.682, 13.313, 12.765], [10.911, 5.797, 0.508], [1.839, 5.515, 1.671], [9.848, 10.552, 4.942], [4.887, 14.736, 1.651]]}}, "run_times": ["melt and quench on a learned NEP in LAMMPS, and an anneal on PET-MAD-S 1.6, 6 runs (100 atoms): 674 to 910 s each on 4 vCPUs (Intel Xeon).", "r²SCAN+rVV10 relaxation in VASP, 6 runs (100 atoms): 746 to 2,190 s each on 16 vCPUs (AMD EPYC, Intel Xeon).", "r²SCAN response to a field in VASP, with no result, 3 runs: 99 to 12,154 s each on 16 vCPUs (AMD EPYC).", "r²SCAN+rVV10 elastic constants in VASP, 6 runs (100 atoms): 964 to 1,387 s each on 16 vCPUs (AMD EPYC, Intel Xeon).", "HSE06 levels in VASP, 4 runs (100 atoms): 175 to 358 s each on 16 vCPUs (AMD EPYC, Intel Xeon).", "r²SCAN optical spectrum in VASP, 4 runs (100 atoms): 477 to 1,046 s each on 16 vCPUs (AMD EPYC, Intel Xeon).", "r²SCAN response to a field in VASP (100 atoms): 3,507 s on 16 vCPUs (AMD EPYC).", "r²SCAN+rVV10 force constants in VASP (100 atoms): 823 s on 16 vCPUs (AMD EPYC)."]}